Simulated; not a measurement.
{"material": "amorphous SiO₂/largely crystalline HfO₂ with an oxide layer of 50% In and 50% Nd", "family": "dipole layers between amorphous silica and largely crystalline hafnia", "design": {"dopant": "Nd", "codopant": "In", "share": 50}, "added_cations_1e14_per_cm2": {"In": 3.63, "Nd": 3.63}, "method": "Learned potentials made this structure. NEP89 quenched the two films, and PET-MAD relaxed them, and then, with every mass set to 25 u, melted the middle of the stack at 5000 K, held it at 3200 K for 4.5 ps, cooled it to 1400 K in 9 ps and then to 100 K, and relaxed it. r²SCAN in our DFT code at 500 eV (PAW, Γ point, dipole correction) then relaxed it for up to 12 steps, towards 0.12 eV/Å. Atoms tagged 0 stayed where the potentials put them, and those tagged 2 moved as one body. The undoped stacks' and crystalline oxides' values were calculated beforehand in our DFT code, with the same PAW files. A threshold shift is the vacuum step of a blank, which is the same stack with a layer of HfO₂, less this stack's. The learned potential is poor for open 4f shells, so it melted La in place of Nd, and only the DFT relaxation tells the two apart. There Nd is trivalent, with its 4f electrons held in the core, so their levels are left out of the gap.", "check_against_measurements": "This method missed its check: for six elements, differences between mean shifts were 0.32 V off, where 0.25 was allowed and predicting no change gives 0.44. That supports a large change's direction, and not its size. The other quantities are unchecked. No measured shift was compared for In. No measured shift was compared for Nd.", "limits": "There is no silicon channel, gate metal or fixed charge, and the layer was put at the interface by hand. The potentials have no explicit long-range electrostatics. PET-MAD's energies favour large dipoles more than r²SCAN's do, so it probably exaggerates differences between layers. The slab's free faces can set its gap. The melt's height is fixed by an assumed volume for each oxide, which the added thickness mostly repeats.", "note": "This is one small glass. Its step scatters from glass to glass by 0.6 to 1.2 V, depending on the layer, so only the mean of many is a prediction. A state's shares are as our DFT code divides it among the atoms, and another division would give other shares.", "caution": "Some of these results are doubtful; see the notes after them.", "zero_of_the_shifts": "The blank only adds HfO₂ to HfO₂, which should shift nothing, yet its vacuum step lies 0.26 ± 0.05 V from that of the stack with no layer, for an unknown cause. So the zero of these shifts is unsure by about that much, and those from the blank were mostly more negative than the measured ones.", "threshold_shift_of_all_cells_V": {"mean": -0.443, "standard_error": 0.072, "cells": 127, "mean_from_the_stack_with_no_layer": -0.181}, "r2SCAN": {"vacuum_step_hafnia_less_silica_eV": -0.985, "slab_gap_eV": 3.558, "highest_filled_state_shares": {"Si": 0.01, "O": 0.94, "Hf": 0.03, "In": 0.0, "Nd": 0.02}, "lowest_empty_state_shares": {"Si": 0.04, "O": 0.57, "Hf": 0.07, "In": 0.27, "Nd": 0.05}, "threshold_shift_V": -0.881, "largest_force_left_eV_per_angstrom": 0.186, "dopants": {"In": {"effective_coordination_number": 5.39, "oxygen_bond_angstrom": 2.168, "share_of_its_oxygens_on_Si": 0.45, "share_of_its_oxygens_on_Hf": 0.68}, "Nd": {"effective_coordination_number": 5.55, "oxygen_bond_angstrom": 2.4, "share_of_its_oxygens_on_Si": 0.67, "share_of_its_oxygens_on_Hf": 0.46}}, "Si_O_Si_bridges": 38, "oxygens_on_one_Si": 20, "O_O_bonds": 0}, "structure_from_the_learned_potentials": {"cell_angstrom": [10.5, 10.5, 29.0], "elements": "Si O O O O Si O Si O O O O O O O O Si O O O O Si Si O Si Si Si Si O O O O O O O O O Si O O O Si Si O O O Si O Si Si Si Si O O Si O O O O O O O Si Si O O Si Si O Si O O O O O O O Hf O O O O O O Hf Hf Hf Hf Hf Hf Hf O O Hf Hf Hf Hf Hf Hf Hf Hf Hf Hf O O O O O Hf O O O Hf O O Hf O O O O O O O O O O O O O Hf O O Hf O O O O O Hf O O O O O O O In O O Nd O O O In O O Nd In Nd O Nd In O O", "tags": "00000110011001011111111110001000100000011011111001110100100101001111111022111212111212111222212111111221221221112122111222122212221122221112211211111111111111111111", "positions_angstrom": [[9.438, 1.567, 7.309], [3.667, 6.087, 7.468], [10.252, 8.343, 5.688], [7.912, 2.169, 7.462], [0.241, 3.894, 8.59], [1.257, 9.283, 10.962], [4.977, 1.653, 11.654], [0.986, 3.529, 7.217], [6.335, 0.138, 7.223], [5.156, 6.482, 9.501], [2.096, 1.956, 12.743], [3.45, 8.221, 8.992], [4.907, 9.695, 5.332], [0.471, 2.52, 10.988], [9.073, 8.654, 8.188], [10.064, 1.806, 13.463], [10.48, 4.86, 16.47], [3.477, 3.419, 14.251], [7.953, 7.181, 15.556], [4.13, 0.755, 13.886], [2.162, 8.4, 11.964], [8.546, 7.059, 12.102], [5.503, 0.726, 12.906], [8.572, 1.997, 15.99], [8.712, 5.189, 10.072], [6.342, 1.71, 7.579], [2.511, 9.424, 8.402], [1.383, 8.343, 5.892], [2.244, 6.115, 13.476], [2.467, 2.821, 7.339], [5.47, 8.047, 7.272], [5.261, 2.635, 6.762], [7.064, 3.071, 11.705], [9.355, 0.16, 6.528], [1.267, 4.969, 6.543], [10.402, 2.577, 6.453], [9.43, 6.233, 8.929], [3.481, 10.419, 5.743], [10.253, 1.352, 8.703], [1.983, 10.13, 9.75], [7.137, 5.39, 10.198], [2.72, 5.62, 6.222], [2.971, 1.883, 14.145], [9.259, 5.637, 11.569], [6.108, 1.9, 9.21], [7.128, 6.748, 12.777], [0.591, 1.496, 12.275], [7.583, 8.795, 5.943], [6.082, 9.27, 6.408], [5.921, 2.596, 10.689], [6.9, 6.14, 16.218], [9.436, 7.787, 9.475], [2.229, 6.995, 5.458], [0.503, 10.454, 11.806], [9.071, 9.065, 6.599], [2.196, 9.582, 5.173], [8.847, 3.579, 9.907], [1.453, 8.596, 7.498], [3.56, 4.339, 5.555], [8.378, 7.93, 10.709], [3.37, 10.364, 7.384], [0.328, 8.236, 10.157], [4.518, 7.212, 8.281], [3.714, 2.834, 6.242], [4.817, 5.769, 11.989], [9.518, 7.746, 13.168], [2.302, 7.756, 13.48], [5.588, 5.422, 10.612], [2.066, 1.225, 15.33], [10.194, 2.755, 9.603], [4.932, 3.914, 10.335], [3.457, 1.497, 5.312], [0.243, 9.821, 21.8], [3.747, 2.047, 22.008], [2.069, 8.716, 20.115], [9.784, 4.443, 15.102], [5.529, 0.657, 19.715], [7.246, 0.575, 23.389], [7.093, 3.262, 18.167], [7.242, 9.821, 21.802], [2.575, 7.42, 16.399], [5.636, 5.879, 19.886], [1.959, 3.691, 19.939], [5.494, 6.982, 23.82], [7.262, 4.666, 19.627], [3.745, 0.573, 23.388], [8.825, 2.158, 18.131], [7.301, 9.97, 19.643], [2.025, 7.617, 18.262], [1.994, 8.412, 22.285], [8.995, 3.165, 22.304], [8.993, 4.539, 23.774], [1.996, 1.725, 23.824], [7.118, 0.433, 15.723], [5.495, 8.412, 22.284], [0.263, 10.102, 19.694], [9.788, 7.99, 15.093], [5.444, 1.984, 18.152], [5.512, 7.385, 18.551], [3.908, 4.623, 19.705], [3.688, 10.163, 19.695], [7.244, 5.831, 23.399], [3.744, 5.832, 23.399], [3.607, 0.874, 17.979], [8.994, 6.981, 23.82], [5.493, 9.786, 23.752], [7.251, 8.496, 18.28], [1.992, 4.539, 23.773], [5.496, 3.164, 22.305], [7.315, 0.671, 17.862], [5.424, 6.874, 16.493], [1.892, 0.779, 19.808], [0.244, 5.831, 23.398], [0.85, 6.309, 19.138], [3.742, 4.572, 21.819], [0.245, 0.575, 23.388], [9.062, 0.712, 19.611], [5.47, 3.363, 20.163], [1.538, 4.363, 16.681], [0.243, 4.573, 21.818], [5.494, 4.54, 23.773], [7.245, 4.574, 21.818], [3.966, 3.516, 17.97], [0.245, 2.05, 22.009], [8.997, 9.784, 23.753], [1.993, 6.981, 23.818], [7.303, 5.951, 17.838], [3.745, 7.295, 22.003], [0.243, 7.295, 22.001], [8.995, 8.41, 22.285], [6.004, 9.352, 15.239], [8.874, 5.884, 19.913], [1.996, 3.164, 22.305], [8.995, 1.724, 23.826], [7.244, 7.294, 22.002], [7.246, 2.049, 22.01], [5.475, 1.404, 16.262], [8.95, 3.299, 20.111], [0.035, 4.683, 19.748], [5.497, 1.724, 23.827], [1.996, 9.786, 23.753], [10.274, 6.532, 16.661], [9.048, 8.733, 20.18], [3.74, 9.82, 21.8], [5.827, 9.776, 12.353], [5.5, 8.671, 20.187], [5.835, 8.111, 13.507], [3.915, 8.79, 18.187], [9.822, 4.115, 17.836], [3.744, 9.651, 15.91], [0.304, 8.869, 18.075], [6.591, 4.82, 15.358], [1.217, 8.481, 14.459], [10.43, 1.099, 15.456], [3.573, 6.214, 18.548], [3.813, 8.115, 14.015], [7.966, 3.523, 13.895], [9.144, 7.378, 18.456], [3.018, 4.44, 12.176], [6.73, 1.303, 13.857], [3.53, 5.38, 15.929], [2.085, 2.334, 18.113], [9.19, 9.859, 15.474], [0.262, 1.462, 17.59]]}, "structure_after_r2SCAN": {"cell_angstrom": [10.5, 10.5, 29.0], "elements": "Si O O O O Si O Si O O O O O O O O Si O O O O Si Si O Si Si Si Si O O O O O O O O O Si O O O Si Si O O O Si O Si Si Si Si O O Si O O O O O O O Si Si O O Si Si O Si O O O O O O O Hf O O O O O O Hf Hf Hf Hf Hf Hf Hf O O Hf Hf Hf Hf Hf Hf Hf Hf Hf Hf O O O O O Hf O O O Hf O O Hf O O O O O O O O O O O O O Hf O O Hf O O O O O Hf O O O O O O O In O O Nd O O O In O O Nd In Nd O Nd In O O", "tags": "00000110011001011111111110001000100000011011111001110100100101001111111022111212111212111222212111111221221221112122111222122212221122221112211211111111111111111111", "positions_angstrom": [[9.438, 1.567, 7.309], [3.667, 6.087, 7.468], [10.252, 8.343, 5.688], [7.912, 2.169, 7.462], [0.241, 3.894, 8.59], [1.249, 9.282, 10.874], [4.969, 1.564, 11.54], [0.986, 3.529, 7.217], [6.335, 0.138, 7.223], [5.182, 6.467, 9.478], [2.084, 1.794, 12.573], [3.45, 8.221, 8.992], [4.907, 9.695, 5.332], [0.41, 2.545, 10.972], [9.073, 8.654, 8.188], [10.045, 1.619, 13.359], [10.618, 4.343, 16.211], [3.56, 3.174, 14.037], [8.244, 6.784, 15.735], [4.109, 0.493, 13.65], [2.143, 8.493, 11.928], [8.746, 6.914, 12.147], [5.471, 0.471, 12.662], [8.55, 1.612, 15.711], [8.731, 5.157, 10.028], [6.342, 1.71, 7.579], [2.511, 9.424, 8.402], [1.383, 8.343, 5.892], [2.13, 6.065, 13.078], [2.467, 2.821, 7.339], [5.47, 8.047, 7.272], [5.261, 2.635, 6.762], [7.083, 3.004, 11.65], [9.355, 0.16, 6.528], [1.267, 4.969, 6.543], [10.402, 2.577, 6.453], [9.43, 6.233, 8.929], [3.481, 10.419, 5.743], [10.253, 1.352, 8.703], [2.004, 10.176, 9.721], [7.166, 5.4, 10.201], [2.72, 5.62, 6.222], [2.996, 1.648, 13.937], [9.364, 5.509, 11.495], [6.075, 1.93, 9.178], [7.342, 6.661, 12.842], [0.554, 1.412, 12.145], [7.583, 8.795, 5.943], [6.082, 9.27, 6.408], [5.915, 2.566, 10.671], [6.934, 5.815, 15.955], [9.482, 7.774, 9.47], [2.229, 6.995, 5.458], [0.356, 10.407, 11.622], [9.071, 9.065, 6.599], [2.196, 9.582, 5.173], [8.782, 3.548, 9.797], [1.453, 8.596, 7.498], [3.56, 4.339, 5.555], [8.559, 7.894, 10.813], [3.37, 10.364, 7.384], [0.437, 8.182, 10.025], [4.518, 7.212, 8.281], [3.714, 2.834, 6.242], [4.904, 5.874, 11.986], [9.822, 7.398, 13.233], [2.291, 7.668, 13.342], [5.629, 5.434, 10.605], [2.112, 1.029, 15.158], [10.157, 2.755, 9.577], [4.928, 3.931, 10.412], [3.457, 1.497, 5.312], [0.15, 9.263, 21.426], [3.654, 1.489, 21.634], [1.943, 8.168, 19.699], [9.902, 4.111, 14.822], [5.451, 0.112, 19.376], [7.153, 0.017, 23.014], [7.054, 2.792, 17.842], [7.149, 9.263, 21.427], [2.497, 6.655, 15.964], [5.529, 5.367, 19.612], [1.924, 3.056, 19.572], [5.401, 6.424, 23.445], [7.181, 4.182, 19.3], [3.652, 0.015, 23.013], [8.799, 1.672, 17.875], [7.233, 9.496, 19.305], [1.905, 6.998, 17.79], [1.901, 7.854, 21.91], [8.902, 2.607, 21.93], [8.9, 3.981, 23.399], [1.902, 1.167, 23.45], [7.153, -0.009, 15.407], [5.401, 7.854, 21.91], [0.21, 9.546, 19.301], [10.06, 7.694, 15.147], [5.417, 1.488, 17.883], [5.379, 6.888, 18.24], [3.815, 4.128, 19.347], [3.551, 9.623, 19.335], [7.15, 5.273, 23.024], [3.65, 5.274, 23.024], [3.534, 0.446, 17.7], [8.9, 6.422, 23.445], [5.4, 9.228, 23.377], [7.086, 8.067, 17.942], [1.899, 3.981, 23.399], [5.402, 2.606, 21.931], [7.295, 0.228, 17.558], [5.462, 6.55, 16.102], [1.794, 0.205, 19.501], [0.151, 5.273, 23.023], [1.203, 5.647, 19.044], [3.649, 4.013, 21.445], [0.152, 0.017, 23.013], [9.009, 0.18, 19.325], [5.364, 2.83, 19.794], [1.639, 3.734, 16.396], [0.15, 4.015, 21.443], [5.401, 3.982, 23.398], [7.152, 4.015, 21.444], [4.02, 3.079, 17.581], [0.151, 1.492, 21.634], [8.904, 9.226, 23.378], [1.9, 6.423, 23.443], [7.087, 5.473, 17.593], [3.651, 6.737, 21.628], [0.15, 6.736, 21.626], [8.901, 7.852, 21.91], [6.073, 8.956, 14.854], [8.884, 5.375, 19.448], [1.903, 2.606, 21.93], [8.902, 1.166, 23.452], [7.151, 6.736, 21.627], [7.153, 1.491, 21.636], [5.413, 0.808, 16.001], [8.871, 2.794, 19.76], [0.036, 4.19, 19.406], [5.404, 1.166, 23.452], [1.902, 9.228, 23.378], [10.548, 5.974, 16.611], [8.969, 8.177, 19.783], [3.646, 9.262, 21.425], [5.699, 9.558, 11.984], [5.342, 8.142, 19.833], [5.705, 7.812, 13.042], [3.747, 8.291, 17.76], [9.894, 3.555, 17.508], [3.884, 9.409, 15.636], [0.198, 8.314, 17.573], [6.685, 4.53, 15.038], [1.374, 8.469, 14.467], [10.446, 0.692, 15.219], [3.615, 5.69, 18.088], [3.81, 7.938, 13.818], [8.045, 3.13, 13.799], [8.913, 6.906, 18.018], [3.074, 4.349, 12.108], [6.736, 0.967, 13.606], [3.743, 4.841, 15.824], [2.038, 1.899, 17.645], [9.185, 9.485, 15.254], [0.209, 0.882, 17.328]]}, "notes_on_the_results": {"known_limit": "Where our DFT code holds a lanthanide's 4f shell in the core, it uses pslibrary's PAW files with an added f projector. That projector was set by agreement with VASP, so a repeat in VASP isn't wholly independent. "}, "run_times": ["melt and quench of 2 cells with the learned potential PET-MAD, 64 runs (164 atoms): 2,757 to 4,960 s each on 4 vCPUs (AMD EPYC, Intel Xeon).", "r²SCAN relaxation in our DFT code, 127 runs (164 atoms): 118 to 1,465 s each on 16 vCPUs (AMD EPYC, Intel Xeon).", "HSE06 single point in our DFT code, 4 runs (164 atoms): 840 to 1,235 s each on 16 vCPUs (Intel Xeon)."]}